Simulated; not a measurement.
{"formula": "BaZnSnS4", "space_group": "Fdd2", "property": "point defect", "of": {"defect": "Al on Sn's site", "site": ["Sn", "16b", 0.0701, 0.375, 0.2917]}, "method": {"name": "r²SCAN+rVV10 supercell at one k-point, searched from several starting structures in PBEsol, corrected for its size, and set against HSE06's band edges", "program": "VASP 6.6.1, with our DFT code for the band edges and the permittivity, and pydefect 0.10.1 for the correction", "known_error": "Twenty-four acceptors' levels were 0.26 eV from measured ones on average, and mostly too deep; formation energies were 0.5 eV off for Schottky and Frenkel pairs, nearly all in halides, and a like calculation of neutral oxygen vacancies was 0.8 eV off."}, "notes": ["Charges from +1 to −1 were calculated, in a supercell of 56 atoms whose images lie 12.4 Å apart. There, at one mean-value k-point, away from Γ, VASP relaxed twelve defect structures with PBEsol, and then, with r²SCAN+rVV10, the best at each charge that the defect held. A relaxation stops, often at its first step in the second functional, once it is predicted to gain under 4 meV more in the first or 8 meV in the second, and that gain is counted. One that runs out of steps may have up to 50 meV left. The size correction (after Kumagai and Oba) uses a static permittivity of 7.5 to 9.1 by axis. Of two sites it is on the one that is lowest at a charge of −1, by 0.06 eV in PBEsol. Its other charges were started only there, and on another site its levels may differ.", "This Al has no valence electron left to give once the defect's charge is −1, so at +1 the further holes are on the host's atoms. Only the nearest neighbours are listed, so longer bonds may be left out. HSE06 often makes so wide a gap too narrow, by a few tenths of an eV or, in the widest, by over 2 eV, so levels may lie further from one edge or both than is given, and one just inside the true gap may be missed. The edges' error also passes into the formation energies of charged states, and of those with a shallow or localised carrier.", "The remaining notes are on the crystal's structure and ground state.", "The gap in r²SCAN+rVV10 is typically 20 to 30% too narrow, by our tests."], "caution": "Some of these results are doubtful; see the notes after them.", "structure": {"cell": {"a": 21.391, "b": 21.868, "c": 12.689}, "sites": [["Ba", "8a", 0, 0, 0.0034], ["Ba", "8a", 0, 0, 0.5], ["Ba", "16b", 0.001, 0.2482, 0.0019], ["Zn", "16b", 0.0723, 0.1253, 0.2143], ["Zn", "16b", 0.1115, 0.1246, 0.7501], ["Sn", "16b", 0.0701, 0.375, 0.2917], ["Sn", "16b", 0.1132, 0.3757, 0.752], ["S", "16b", 0.0277, 0.3759, 0.6327], ["S", "16b", 0.0327, 0.124, 0.8718], ["S", "16b", 0.0457, 0.1261, 0.3886], ["S", "16b", 0.0482, 0.3742, 0.1083], ["S", "16b", 0.1248, 0.4573, 0.3776], ["S", "16b", 0.1263, 0.4569, 0.8791], ["S", "16b", 0.125, 0.0431, 0.1294], ["S", "16b", 0.1245, 0.0432, 0.6266]], "relaxed_in": "r²SCAN+rVV10", "starting_structure": "a measured one from the Crystallography Open Database"}, "values": {"host_band_gap_eV": 3.42, "stable_charges": [1, -1], "further_charges_may_be_stable": true, "transition_levels": [{"charges": "+1/-1", "above_valence_band_eV": 0.73, "below_conduction_band_eV": 2.69}], "formation_energy_with_fermi_level_at_valence_band_top_eV": {"+1": 0.56, "-1": 2.02}, "formation_energy_with_fermi_level_in_mid_gap_eV": 0.31, "growth_for_these_energies": {"favours_the_defect": "most", "chemical_potentials_from_elements_at_0_K_eV": {"Al": -3.16, "Sn": -1.31}, "in_equilibrium_with": ["the phases into which the crystal would decompose, in its place", "solid BaSnS₃ from the Materials Project", "solid BaAl₂S₄ from OQMD", "solid Ba₂SnS₅ (structure by analogy)"]}}, "ground_state": {"method": "r²SCAN+rVV10", "program": "our DFT code", "energy_above_hull_meV_per_atom": 10, "magnetic_order": "none"}, "notes_on_the_results": {"notes": ["Aligned by the mean electrostatic potential, HSE06's valence-band top lies 0.41 eV below r²SCAN+rVV10's, and its conduction-band bottom 0.24 eV above r²SCAN+rVV10's, whose gap is 2.76 eV with the supercell's settings. These values leave out spin–orbit coupling, which narrows the ground state's gap by 0.02 eV. Unless it is said below, a deep level stays put while those edges move, so its depth changes by that edge's shift.", "The level (+1/−1) takes more than one electron at once, but there the charge 0 lies 0.01 eV higher with its hole self-trapped (and its self-interaction taken out), so near that a negative U isn't shown.", "At a charge of −1, it has 4 S at 2.24 to 2.28 Å, where Sn had 4 S at 2.37 to 2.42 Å. At a charge of +1, it has 4 S at 2.17 to 2.43 Å, where Sn had 4 S at 2.37 to 2.42 Å, and lies 0.5 Å off the site, and 2 S atoms have moved 0.7 to 0.9 Å off their sites, and two S have formed a bond of 2.13 Å.", "These energies put the crystal 10 meV per atom above its competing phases of other formulas, which is within the functional's error, so it is taken as level with them, which narrows the chemical potentials' range or fixes them.", "The following capture's numbers are only for information, and aren't settled, since one of its two states is never stable. At a charge of 0 the defect can capture an electron from the conduction-band bottom, which frees 2.70 eV. The atoms then move, by 3.6 amu^½ Å in mass-weighted distance, and give 0.55 eV to phonons, so the emission peaks at 2.15 eV. Of that relaxation, 0.16 eV is the correction for the cell's size, mostly for the ions' polarisation beyond it. The motion and its forces are only those within the cell. By the forces that set off that motion, the phonons' mean energy is 28 meV, and so the Huang–Rhys factor is 20. That makes the band 0.29 eV wide at half its height in the cold, and 0.42 eV at 300 K. The two states' parabolas cross 2.1 eV up, which is the classical barrier to capture without light. Any error in HSE06's gap passes into these energies. This capture is at the level (0/−1), 0.72 eV above the valence-band top and 2.70 eV below the conduction-band bottom. That isn't among the levels above, since the state at a charge of 0 misses being stable by 0.01 eV where it comes nearest. In that state the hole traps itself. 54% of its orbital is on one S, with 15% in all on two more S and 8% on one Zn nearby. The first S's bond to Al, of 2.24 Å, lengthens by 0.04 Å, its bond to Zn, of 2.32 Å, lengthens by 0.15 Å, and its 2 bonds to Ba, of 3.22 Å, lengthen by between 0.13 and 0.22 Å. The S moves 0.19 Å relative to those neighbours.", "With the Fermi level at the valence-band top, the formation energy is 1.30 eV at a charge of 0. By these runs that charge is never stable.", "With the Fermi level less than 1.40 eV below the conduction-band bottom its energy is below zero, so it would form until it had pushed the Fermi level back."]}, "run_times": {"this_property": ["Our DFT code, r²SCAN single point, 2 runs (56 atoms): 15 s (2×2×2 k-mesh) and 43 s (3×3×3 k-mesh) on 16 vCPUs (AMD EPYC).", "Our DFT code, r²SCAN single point with band energies, 2 runs (56 atoms, 2×2×2 k-mesh): 27 s (bands at 4 k-points) and 60 s (bands at 35 k-points) on 16 vCPUs (AMD EPYC).", "Our DFT code, HSE06 single point with band energies (56 atoms, 4 k-points, bands at 1 k-point): 11 min on 32 vCPUs (Intel Xeon).", "Our DFT code, r²SCAN single point with band energies (56 atoms, 3×3×3 k-mesh, bands at 4 k-points): 83 s on 16 vCPUs (Intel Xeon).", "Our DFT code, r²SCAN DFPT Γ-point phonons, permittivity and Born charges with their ground state (56 atoms, 16 k-points, further k-points of its own for the field's response): 20 min on 16 vCPUs (Intel Xeon).", "pydefect, finite-size charge corrections, 18 runs: 2 to 3 s each on 4 vCPUs (AMD EPYC), summing to 37 s.", "Its runs, timed or not, include those on the perfect crystal, and any on an element, but not those behind its hull of competing phases."]}}